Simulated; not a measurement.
{"formula": "La8Al", "space_group": "I4/mmm", "property": "electric field gradients and quadrupole couplings", "method": {"name": "r²SCAN", "program": "dft", "known_error": "In our tests on 74 crystals, 83 quadrupole couplings of various elements lay typically 10% from the measured ones, and within 25% four times in five, though small ones can be far off."}, "notes": ["The gradients are for atoms at rest. Vzz is the tensor's principal value of largest size. A coupling is the size of eQVzz/h, for the isotope's tabulated quadrupole moment Q (Stone, IAEA, INDC(NDS)-0833, 2021). A site's number counts its element's sites in the structure's order."], "caution": "Some of these results are doubtful; see the notes after them.", "structure": {"cell": {"a": 11.047, "c": 5.029}, "sites": [["La", "8h", 0.3351, 0.3351, 0], ["La", "8i", 0.3088, 0, 0], ["Al", "2a", 0, 0, 0]], "relaxed_in": "r²SCAN", "starting_structure": "a calculated one from the Alexandria database"}, "values": {"sites": {"La1": {"Vzz_1e21_V_per_m2": -8.22, "asymmetry": 0.72, "isotope": "139La", "quadrupole_coupling_size_MHz": 41.0, "highest_NQR_line_MHz": 8.29}, "La2": {"Vzz_1e21_V_per_m2": -7.4, "asymmetry": 0.6, "isotope": "139La", "quadrupole_coupling_size_MHz": 36.9, "highest_NQR_line_MHz": 7.6}, "Al": {"Vzz_1e21_V_per_m2": 0.65, "asymmetry": 0.0, "Vzz_axis": "along c", "isotope": "27Al", "quadrupole_coupling_size_MHz": 2.31, "highest_NQR_line_MHz": 0.694}}}, "ground_state": {"method": "r²SCAN", "program": "dft", "energy_above_hull_meV_per_atom": 66, "magnetic_order": "none"}, "notes_on_the_results": {"notes": ["By Löwdin's projections, Al's p orbital along the axis of Vzz holds 0.70 electrons, and the two across it 0.73 each on average. These counts move charge from anions to cations, so they compare only between sites with like neighbours, and to about 0.03 electron. In our tests an imbalance of under 0.2 electron followed the gradient poorly.", "At La1 and La2, a coarser mesh of k-points may change the gradient by up to a quarter, or by 0.04 × 10²¹ V/m² where it is small."]}, "run_times": {"this_property": ["r²SCAN single point with electric field gradients (9 atoms, 1,296 k-points): 15 s on 16 vCPUs (AMD EPYC).", "r²SCAN single point with electric field gradients (9 atoms, 648 k-points): 33 s on 4 vCPUs (AMD EPYC).", "r²SCAN single point (9 atoms, 320 k-points): 27 s on 4 vCPUs (AMD EPYC).", "Together these used 8.0 vCPU-minutes."]}}